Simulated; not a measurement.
{"formula": "Na2LiNp3Se6", "space_group": "C2/m", "property": "band gap", "method": {"name": "HSE06, without phonons or spin–orbit coupling", "program": "dft", "known_error": "We have no test on such magnets, and in our tests on four magnetic dioxides of actinides HSE06 missed the measured gap by 0.3 eV on average."}, "notes": ["The least direct gap is taken within one spin.", "HSE06 with spin–orbit coupling isn't set up here for magnets.", "Spin–orbit coupling, which is left out, splits a partly filled f shell, and may change this gap markedly.", "Coordinates of k are in the reciprocal axes of the conventional cell.", "The remaining notes are on the crystal's structure and ground state.", "A partly filled 5f shell has several states in r²SCAN, and a calculation can end in one that is up to 0.1 eV per atom above the lowest, with another gap and another ranking of the magnetic orders.", "The ground state's moments on neptunium are the spins alone, without the orbital moments that spin–orbit coupling brings. The real moments on neptunium, and their order, may be quite different, or they may vanish.", "r²SCAN puts the filled 5f levels of neptunium too high and the empty ones too low, so the real gap may be much wider than r²SCAN's.", "The ground state's two gaps alone don't show whether spin–orbit coupling has inverted the bands.", "r²SCAN+rVV10 can choose the wrong magnetic order, or give one to a crystal that really has none."], "caution": "The crystal's structure or ground state is in some doubt; see the notes after the results.", "structure": {"cell": {"a": 7.301, "b": 12.642, "c": 7.153, "beta": 109.9}, "sites": [["Na", "4g", 0, 0.3339, 0], ["Li", "2a", 0, 0, 0], ["Np", "2d", 0, 0.5, 0.5], ["Np", "4h", 0, 0.168, 0.5], ["Se", "4i", 0.2438, 0, 0.7442], ["Se", "8j", 0.2509, 0.3355, 0.7459]], "relaxed_in": "r²SCAN+rVV10", "starting_structure": "a calculated one from the Alexandria database"}, "values": {"band_gap_eV": 1.28, "gap_type": "indirect", "valence_top_at": "Γ", "conduction_bottom_at": "zone-boundary point k = (0.5, 0.5, −0.5)", "least_direct_gap_eV": 1.6, "least_direct_gap_at": "zone-boundary point k = (0.5, 0.5, −0.5)", "band_gap_with_spin_orbit_eV": null}, "ground_state": {"method": "r²SCAN+rVV10", "program": "dft", "energy_above_hull_meV_per_atom": 7, "band_gap_eV": 0.59, "band_gap_with_spin_orbit_eV": 0.26, "magnetic_order": "ferromagnetic", "kind_of_order_is_decided_in_this_method": false}, "notes_on_the_results": {"notes": ["Both edges belong to the majority spin.", "The remaining notes are on the crystal's structure and ground state.", "The magnetic order is undecided, since an order that lay near or below parallel spins in rougher runs has no final run on this structure.", "The gap depends on the magnetic order: on the k-points of the final runs in r²SCAN+rVV10, an order with opposed spins at +10.3 meV per Np has a gap about 0.4 eV wider than the given order's."]}, "run_times": {"this_property": ["HSE06 single point with band energies, with its SCF unconverged, 2 runs (12 atoms, 3×3×3 k-mesh, bands at 9 k-points, spin-polarised): 2.2 to 3.3 min each on 16 vCPUs (Intel Xeon).", "PBEsol+U single point, 2 runs (12 atoms, 8 k-points, spin-polarised): 8 s to 3.9 min each on 4 vCPUs (AMD EPYC).", "PBEsol+U search for the lowest filling of the orbitals (12 atoms, 8 k-points, spin-polarised, light settings): 4.7 min on 4 vCPUs (AMD EPYC).", "HSE06 single point with band energies (12 atoms, 3×3×3 k-mesh, bands at 9 k-points, spin-polarised): 14 min on 16 vCPUs (AMD EPYC).", "Together these used 5.9 vCPU-hours."]}}